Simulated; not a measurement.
{"formula": "Mg2In", "space_group": "Immm", "property": "electric field gradients and quadrupole couplings", "method": {"name": "r²SCAN", "program": "dft", "known_error": "In our tests on 74 crystals, 83 quadrupole couplings of various elements lay typically 10% from the measured ones, and within 25% four times in five, though small ones can be far off."}, "notes": ["The gradients are for atoms at rest. Vzz is the tensor's principal value of largest size. A coupling is the size of eQVzz/h, for the isotope's tabulated quadrupole moment Q (Stone, IAEA, INDC(NDS)-0833, 2021).", "Spin–orbit coupling is left out, which can move the gradients at and beside In. In our tests it moved some heavy elements' by next to nothing, and Bi's in Bi₂Se₃ by over half."], "caution": "Some of these results are doubtful; see the notes after them.", "values": {"sites": {"Mg": {"Vzz_1e21_V_per_m2": -0.15, "asymmetry": 0.57, "isotope": "25Mg", "quadrupole_coupling_size_MHz": 0.739, "highest_NQR_line_MHz": 0.21}, "In": {"Vzz_1e21_V_per_m2": 6.89, "asymmetry": 0.28, "Vzz_axis": "along a (towards a neighbouring In)", "isotope": "115In", "quadrupole_coupling_size_MHz": 129, "highest_NQR_line_MHz": 21.3}}}, "structure": {"cell": {"a": 3.253, "b": 4.452, "c": 9.351}, "sites": [["Mg", "4i", 0, 0, 0.335], ["In", "2a", 0, 0, 0]], "relaxed_in": "r²SCAN", "starting_structure": "a calculated one from the Alexandria database"}, "ground_state": {"method": "r²SCAN", "program": "dft", "energy_above_hull_meV_per_atom": 21, "magnetic_order": "none"}, "notes_on_the_results": {"notes": ["By Löwdin's projections, In's p orbital along the axis of Vzz holds 0.85 electrons, and the two across it 1.22 each on average. These counts move charge from anions to cations, so they compare only between sites with like neighbours, and to about 0.03 electron. In our tests such counts followed large changes of a gradient, but not always those of about 10%.", "At Mg, a coarser mesh of k-points may change the gradient by up to a quarter, or by 0.04 × 10²¹ V/m² where it is small.", "The remaining notes are on the crystal's structure and ground state.", "The crystal's relaxation began in space group C2/m with 3 atoms in the primitive cell, and ended within 0.03 Å of the higher symmetry of space group Immm.", "The crystal lies 21 meV per atom above another structure of this formula, one from the Materials Project in space group P-62m."]}, "run_times": {"this_property": ["r²SCAN single point with electric field gradients (3 atoms, 15,552 k-points): 16 s on 16 vCPUs (AMD EPYC).", "r²SCAN single point with electric field gradients (3 atoms, 6,000 k-points): 19 s on 4 vCPUs (AMD EPYC).", "r²SCAN single point (3 atoms, 3,087 k-points): 15 s on 4 vCPUs (AMD EPYC).", "Together these used 6.5 vCPU-minutes."]}}